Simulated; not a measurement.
{"formula": "Mg2MnPuO6", "space_group": "R3", "property": "band gap", "method": {"name": "HSE06, without phonons or spin–orbit coupling", "program": "dft", "known_error": "We have no test on such magnets, and in our tests on four magnetic dioxides of actinides HSE06 missed the measured gap by 0.3 eV on average."}, "notes": ["The least direct gap is taken within one spin.", "HSE06's band edges were sought on its k-mesh, at points where the ground state's bands lie at or near their edges, and where its own levels pointed to a narrower gap. So a place that symmetry doesn't fix is usually taken from those bands, and is only rough.", "Excitations within a partly filled d shell can absorb light far below this gap.", "HSE06 with spin–orbit coupling isn't set up here for magnets.", "Spin–orbit coupling, which is left out, splits a partly filled f shell, and may change this gap markedly.", "Coordinates of k are in the reciprocal axes of the conventional cell.", "The remaining notes are on the crystal's structure and ground state.", "A partly filled 5f shell has several states in r²SCAN, and a calculation can end in one that is up to 0.1 eV per atom above the lowest, with another gap and another ranking of the magnetic orders.", "r²SCAN puts the filled 5f levels of plutonium too high and the empty ones too low, so the real gap may be much wider than r²SCAN's, as it was by 1.5 to 2 eV in our tests of three dioxides.", "r²SCAN+U can choose the wrong magnetic order, or give one to a crystal that really has none."], "caution": "The crystal's structure or ground state is in some doubt; see the notes after the results.", "values": {"band_gap_eV": 2.53, "gap_type": "indirect", "valence_top_at": "zone-boundary point k = (0, 0.5, 1)", "conduction_bottom_at": "near k = (0, 0, 0.52)", "least_direct_gap_eV": 2.61, "least_direct_gap_at": "near k = (0.34, −0.32, 0.81)", "band_gap_with_spin_orbit_eV": null, "sizes_of_the_largest_moments_within_atomic_spheres_μB": {"Pu": 3.55, "Mn": 2.79}}, "structure": {"cell": {"a": 5.225, "c": 14.184}, "sites": [["Mg", "3a", 0, 0, 0], ["Mg", "3a", 0, 0, 0.5109], ["Mn", "3a", 0, 0, 0.2066], ["Pu", "3a", 0, 0, 0.717], ["O", "9b", -0.0235, 0.6697, 0.6091], ["O", "9b", 0.0436, 0.3897, 0.7855]], "relaxed_in": "r²SCAN+U (U = 1.7 eV on Mn)", "starting_structure": "a calculated one from the Alexandria database"}, "ground_state": {"method": "r²SCAN+U", "program": "dft", "energy_above_hull_meV_per_atom": 159, "band_gap_eV": 0.72, "band_gap_with_spin_orbit_eV": 0.6, "magnetic_order": "ferromagnetic"}, "notes_on_the_results": {"notes": ["Both edges belong to the majority spin.", "The remaining notes are on the crystal's structure and ground state.", "The ground state's moments on plutonium are the spins alone, without the orbital moments that spin–orbit coupling brings. The real moments on plutonium, and their order, may be quite different, or they may vanish."]}, "run_times": {"this_property": ["HSE06 single point with band energies, 2 runs (10 atoms, 4×4×4 k-mesh, bands at 3 k-points, spin-polarised): 1.8 to 1.9 min each on 16 vCPUs (Intel Xeon).", "PBEsol+U single point, 2 runs (10 atoms, 25 k-points, spin-polarised): 8 to 10 s each on 4 vCPUs (Intel Xeon).", "PBEsol+U search for the lowest filling of the orbitals (10 atoms, 25 k-points, spin-polarised, light settings): 39 s on 4 vCPUs (Intel Xeon).", "Together these used 63 vCPU-minutes."]}}